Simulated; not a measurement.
{"formula": "KCdF3", "space_group": "Pm-3m", "property": "relaxed structure and formation energy", "method": {"name": "r²SCAN", "program": "dft", "known_error": "On oxides and halides in our tests, it missed measured formation enthalpies by 0.07 eV per atom and volumes by 1% on average. Its competing phases and elements may have used one too. Put on one zero, their energies agreed within 0.13 meV per atom in nine of ten, but about one magnetic run in fifty ended in another state."}, "notes": ["A learned potential took the relaxation's first steps, and DFT finished it. No distortion of lower symmetry was looked for, except any that an order of spins or orbitals brings, so the crystal may be unstable against one.", "The hull is built from a list of measured and predicted phases of these elements, in the same method. Most of those were relaxed by a learned potential and then loosely by DFT, which in a few left the potential's cell as it was.", "The formation energy is relative to bcc K, hcp Cd and F₂ molecules.", "A real form can lie above another if it is made at high pressure or temperature. DFT can also misrank two forms, as r²SCAN puts rutile above anatase, and hcp Co above bcc.", "The gap of a halide in r²SCAN is typically 25 to 35% too narrow, by our tests."], "structure": {"cell": {"a": 4.386}, "sites": [["K", "1a", 0, 0, 0], ["Cd", "1b", 0.5, 0.5, 0.5], ["F", "3c", 0, 0.5, 0.5]], "relaxed_in": "r²SCAN", "before_relaxation": {"source": "a calculated one from the Materials Project", "space_group": "Pm-3m", "cell": {"a": 4.382}, "sites": [["K", "1a", 0, 0, 0], ["Cd", "1b", 0.5, 0.5, 0.5], ["F", "3c", 0, 0.5, 0.5]]}}, "values": {"formation_energy_eV_per_atom": -2.68, "energy_above_hull_meV_per_atom": 27, "cohesive_energy_eV_per_atom": 3.59, "band_gap_eV": 3.84, "gap_is_direct": false, "least_direct_gap_eV": 5.69, "density_g_per_cm3": 4.1, "volume_Å3_per_atom": 16.87, "magnetic_order": "none", "dimensions_of_bonding": 3, "is_polar": false, "nearest_neighbours_Å": {"Cd–F": 2.19, "K–F": 3.1}, "neighbours": {"K": "12 F at 3.10 Å [KF₁₂ cuboctahedron]", "Cd": "6 F at 2.19 Å [CdF₆ octahedron]", "F": "2 Cd at 2.19 Å (180° apart) and 4 K at 3.10 Å"}, "shortest_distances_of_other_pairs_Å": {"K–Cd": 3.8}, "lowest_mixture_of_other_formulas": [{"formula": "K2CdF4", "space_group": "Pbam", "share_of_atoms": 0.7, "formation_energy_eV_per_atom": -2.77, "structure_is_by_analogy": true}, {"formula": "CdF2", "space_group": "Fm-3m", "share_of_atoms": 0.3, "formation_energy_eV_per_atom": -2.495, "structure_is_from": "the Materials Project"}], "energy_above_that_mixture_meV_per_atom": 7}, "measured": ["The measured melting point is 1222 K (quoted by Garkushin et al., Izvestiya of Saratov University. Chemistry. Biology. Ecology, 2025).", "Measured on KCdF3 (Pnma): volume 16.13 Å³/atom (diffraction)."], "notes_on_the_results": {"notes": ["Through its 6 F, Cd shares corners with 6 Cd (Cd–F–Cd 180°). That count leaves out K.", "The crystal lies 27 meV per atom above another structure of this formula, a measured one (COD 1530090) in space group Pnma. That structure has a formation energy of −2.707 eV per atom and 16.2 Å³ per atom, and is listed with 20 atoms in its primitive cell. On its own mesh of k-points, that structure's gap is 4.1 eV in r²SCAN.", "The relaxed crystal is itself among the listed phases, one from the Materials Project, and the Materials Project or the COD lists a sample in its space group.", "No moments survive from a start with parallel spins.", "The band gap is indirect, from R to Γ. The least direct gap lies at Γ."]}, "run_times": {"relaxation_and_ground_state": ["r²SCAN single point, 2 runs (5 atoms): 5 s (500 k-points) and 7 s (108 k-points, spin-polarised) on 4 vCPUs (AMD EPYC).", "r²SCAN relaxation (5 atoms, 108 k-points, 5 steps): 8 s on 4 vCPUs (AMD EPYC).", "r²SCAN single point with band energies, 2 runs (5 atoms, 108 k-points): 4 s (bands at 4 k-points) and 6 s (bands at 49 k-points) on 4 vCPUs (AMD EPYC).", "Together these used 2.0 vCPU-minutes."]}}